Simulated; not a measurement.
{"fragment": "Ti(CH3)Cl2", "formula": "TiCH3Cl2", "face": "C49-TiSi₂(021)", "about": "Part of a network of reactions for the thermal atomic layer deposition of TiSi2 on itself. The slab was cut from the crystal at rev-vdW-DF2's lattice (a = 3.537, b = 13.585, c = 3.572 Å), and is 8.6 Å thick, with its lowest 56% of atoms held and Si outermost. In rev-vdW-DF2 it had the lowest surface energy, by only 0.1%, of 34 endings of 9 low-index faces that aren't polar, each in its smallest cell, at chemical potentials midway between those of the film's equilibria with its two neighbouring solids. In rev-vdW-DF2's tests of this slab with Cl, CO and an adatom, a finer k-mesh than the energies' moved an energy of adsorption by up to 0.010 eV (0.7%), a wider cell (where the site was the same) by 0.01 eV (0.8%), and more held layers by 0.04 eV (3.3%), where the percentages are of those energies' mean size. By rev-vdW-DF2's static energies this ending would take up more Si even at the film's Si-poor limit, so a lone fragment here binds to a face that would probably be partly covered. The solid TiSi2 of a cycle's reactions is the usual form, against which this one's static energy is -0.015 eV an atom in rev-vdW-DF2. The film is taken to be this form of the crystal, though it may grow in another, or be amorphous.", "method": "Plane-wave PAW DFT. rev-vdW-DF2 made the structures and vibrations, from starts that learned potentials proposed, and r²SCAN+rVV10, optB88-vdW and RPBE are single points on those structures. optB88-vdW is close kin to rev-vdW-DF2, so their agreement shows little, and RPBE has no dispersion, so it binds large fragments too weakly. A star marks what is adsorbed. Each fragment is alone in its cell on a clean face, where a film that grows is crowded and rough. Energies are electronic, with no zero-point energy unless they say so. The slab is Ti30Si60, with its lowest 50 atoms held, in a cell of 1.36 nm² by 25 Å, with a dipole correction. Its k-mesh is 2×2 shifted for structures and 3×3 for energies, which are extrapolated from a Gaussian smearing of 0.2 eV. Each energy had a search for lower electronic states. rev-vdW-DF2's also tested for a magnet, and the other methods have spin only where it found one. Free molecules and solids were relaxed in rev-vdW-DF2 too, in cells and meshes of their own, and each method has one cutoff for them and the slab. Atoms count as bonded within 1.22 times the sum of their covalent radii plus 0.1 Å, and hollows of different stacking aren't told apart. Wavenumbers are with the slab held still, so by the reduced mass the stretch of a bond to one of its atoms is too low, by up to about half where that atom is much the lighter.", "search": "The learned potential PET-MAD relaxed 112 starts, which were made by docking it at random sites. It then tried 64 changes to the lowest. Another learned potential relaxed 144 more starts. DFT relaxed 6 of the proposed structures.", "known_errors": ["Against 9 binding energies of H, O and small molecules on Ru, Rh and Ir, derived from measurements, the mean absolute error was 0.33 eV (29% of the mean size) in rev-vdW-DF2, 0.49 (43%) in r²SCAN+rVV10, 0.33 (29%) in optB88-vdW and 0.29 (25%) in RPBE. In rev-vdW-DF2, all of them were too strong. RPBE's error is mostly that of NH₃ and two alkanes, which it binds too weakly or not at all. In rev-vdW-DF2, 7 differences between them of over 0.2 eV (0.61 on average) were 25% off, and 100% had the right sign. So rev-vdW-DF2 missed our pass mark (0.2 eV and 25%, with differences under 50% off and 85% right in sign). Trends between faces are barely tested. No measured case had a halogen, a precursor or a large ligand, or was on Mo or a compound.", "In all 26 whole reactions that were checked against tabulated enthalpies (of metal halides, carbonyls and RuO₄), all four methods put the way from the gaseous precursor to the film too far uphill, by a mean 1.6 to 1.9 eV a molecule (47% to 57% of the mean size). Their spread doesn't show this error, and how it's shared among the steps is unknown.", "A random 75 early fragments were searched again, about three times as hard and from another seed. In rev-vdW-DF2 that found a state over 0.1 eV lower (3% of a mean formation energy) in 6 of them, by at most 0.8 eV. The larger ones among them had had about 50 to 65 starts on PET-MAD, where later ones have 112."], "first_starts_that_became_something_else_on_PET-MAD": {"TiCl2* + CH3*": 12, "Ti(CH3)Cl* + Cl*": 4, "TiCl* + CH3* + Cl*": 2}, "formation_energy_eV": {"reaction": "Ti(solid) + CH4(g) + 2 HCl(g) → Ti(CH3)Cl2* + 1.5 H2(g)", "rev-vdW-DF2": -3.35, "r²SCAN+rVV10": -3.64, "optB88-vdW": -3.5, "RPBE": -1.97, "range": "1.67 eV, 54% of their mean size (0.29 eV without RPBE)", "signs": "agree"}, "in_rev-vdW-DF2": {"bonded": "Ti to 3 Si and 3 Ti; C to 1 Si; Cl to 2 Ti", "bonds_to_the_slab_Å": {"Ti1–Si(s)": [2.37, 2.45, 2.72], "Ti1–Ti(s)": [3.1, 3.22, 3.32], "C2–Si(s)": [1.95], "Cl6–Ti(s)": [2.59, 2.62]}, "own_bonds_Å": {"Ti1–C2": 2.66, "C2–H3": 1.1, "C2–H4": 1.11, "C2–H5": 1.1, "Ti1–Cl6": 2.34, "Ti1–Cl7": 2.25}, "bader_charge_e": -0.54, "bader_charges_e": {"Ti1": 1.36, "C2": -0.68, "H3": 0.04, "H4": -0.01, "H5": 0.05, "Cl6": -0.7, "Cl7": -0.6}, "work_function_eV": {"clean": 4.95, "with_it": 5.01}, "d_band_centre_of_the_bonded_atoms_when_clean_eV": 1.01, "largest_move_of_a_slab_atom_Å": 1.48, "poses_and_their_eV_above_it_on_the_structures_mesh": [["Ti to 3 Si and 3 Ti; C to 1 Si; Cl to 2 Ti", 0.0], ["Ti to 2 Si and 1 Ti; C to 1 Si; H to 1 Ti", 0.19], ["Ti to 3 Si and 3 Ti; C to 1 Si and 1 Ti; H to 1 Ti; Cl to 1 Ti", 0.25], ["Ti to 4 Si and 2 Ti; C to 1 Si; Cl to 1 Ti", 0.38], ["Ti to 3 Si and 2 Ti; C to 1 Si; Cl to 1 Ti (×2)", 0.4], ["Ti to 2 Si; C to 1 Si", 0.41]], "structure_Å": "Ti1 0.00 0.00 0.81; C2 1.68 -1.89 1.63; H3 2.76 -2.06 1.57; H4 1.55 -0.96 2.21; H5 1.20 -2.69 2.21; Cl6 1.60 1.70 0.91; Cl7 -1.08 -0.38 2.75; Si(s) 0.25 0.20 -1.90; Ti(s) -1.45 -1.78 -1.28; Ti(s) 0.09 2.66 -1.01; Ti(s) 2.73 0.40 -1.02; Si(s) -1.89 0.81 -0.36; Si(s) 1.05 -1.96 -0.22"}, "notes_on_the_results": {"doubts": ["It moves an atom of the slab by 1.48 Å, so it doesn't simply lie on the face as that was cut."]}, "run_times": ["a search for a fragment's poses with the learned potential PET-MAD (97 atoms): 465 s on 16 vCPUs (Intel Xeon).", "relaxations with a learned potential, and not DFT (97 atoms): 40 s on one shared H100.", "rev-vdW-DF2 relaxation of a slab, 7 runs (90 to 97 atoms): 52 to 468 s each on 16 vCPUs (AMD EPYC, Intel Xeon).", "rev-vdW-DF2 single point on a slab, with a search for lower electronic states, 3 runs (90 to 97 atoms): 31 to 583 s each on 16 vCPUs (AMD EPYC, Intel Xeon).", "r²SCAN+rVV10 single point on a slab, with a search for lower electronic states, 2 runs (90 to 97 atoms): 119 to 265 s each on 16 vCPUs (AMD EPYC, Intel Xeon).", "optB88-vdW single point on a slab, with a search for lower electronic states, 2 runs (90 to 97 atoms): 33 to 56 s each on 16 vCPUs (AMD EPYC).", "RPBE single point on a slab, with a search for lower electronic states, 2 runs (90 to 97 atoms): 44 to 59 s each on 16 vCPUs (AMD EPYC, Intel Xeon).", "rev-vdW-DF2 force constants of an adsorbate by finite differences in the DFT code, 2 runs (97 atoms): 441 to 468 s each on 16 vCPUs (AMD EPYC, Intel Xeon)."]}